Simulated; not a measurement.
{"material": "amorphous P₀.₆Si₀.₄O₁.₆₇N₀.₄₂ on Si", "family": "amorphous insulators on silicon, germanium and other cubic channels", "design": {"channel": "Si", "host": "P", "guest": "Si", "share": 0.4, "nitrogen": 0.2}, "what": "one cell of amorphous P₀.₆Si₀.₄O₁.₆₇N₀.₄₂", "formula": "N16O61P22Si15", "method": "Quenched from the melt with the learned potential PET-MAD, which also gave the vibrations, and relaxed with its cell in r²SCAN (our DFT code). The gap with vibrations is from one snapshot, so its difference from the gap at rest is noisy. A gap is at Γ. It passes over one filled level for every 20 anions, and up to as many empty ones that are spread over fewer than ten atoms. The optical permittivity is from r²SCAN in VASP.", "check_against_measurements": {"summary": "This method failed its check, against internal photoemission from one group on 12 channels and photoemission from seven groups on silicon. Between channels, a change in the insulator's conduction edge over the channel's valence edge was 0.68 eV off (root mean square), where 0.5 was allowed and predicting no change gives 0.70. A change of insulator was 0.69 eV off for electrons, against 0.64, and 0.87 for holes, against 0.92. Without silica, both were about twice as far off as predicting no change. Against internal photoemission, the conduction edges of insulators other than silica lay 0.5 eV too low on silicon, on average, and 0.5 eV too high on germanium. Barriers for holes were 0.7 eV too high on average, and Al₂O₃'s and HfO₂'s on silicon 0.9 to 2.3 eV too high. Nine of the alloy channels weren't compared, SiGe among them. The channel's gap, which the barrier for electrons subtracts, is unchecked, as are the density, the permittivity and the bonds.", "properties": {}}, "caveats": ["By our own rule, a cell is partly crystallised if its cations' strongest Bragg peak is over half a perfect crystal's. Glassy ones have 0.15 to 0.4 of it, and some lie between.", "The hybrid's gaps of these glasses can miss those of real films by about 2 eV either way. Silica's is 9.9 eV against a measured 8.9 (Afanas'ev and Stesmans, 2000)."], "quench_ps": 13.8, "partly_crystallised": false, "density_g_cm3": 2.119, "optical_permittivity_zz": 2.233, "gap_ev": {"r2scan": 4.822, "hse06": 5.792, "dielectric_dependent_pbe0": 8.411, "dielectric_dependent_pbe0_with_vibrations": 8.066}, "cations": {"P": {"anions_around": 3.909, "median_bond_angstrom": 1.566}, "Si": {"anions_around": 4.0, "median_bond_angstrom": 1.631}}, "largest_force_left_ev_angstrom": 0.448, "structure_from_learned_potential": {"lattice_angstrom": [[12.358, 0.0, 0.0], [0.0, 12.358, 0.0], [0.0, 0.0, 12.358]], "sites_fractional": [["O", 0.8987, 0.9218, 0.2634], ["O", 0.0621, 0.2934, 0.9352], ["O", 0.5894, 0.9289, 0.3314], ["P", 0.1794, 0.0585, 0.2962], ["N", 0.5344, 0.19, 0.8385], ["Si", 0.9158, 0.1541, 0.6433], ["P", 0.9182, 0.6398, 0.7661], ["O", 0.1821, 0.9569, 0.0197], ["O", 0.6341, 0.8623, 0.5613], ["O", 0.7001, 0.0426, 0.482], ["O", 0.7138, 0.2374, 0.4062], ["O", 0.8749, 0.1802, 0.7653], ["N", 0.3555, 0.3109, 0.8216], ["N", 0.3183, 0.7394, 0.9172], ["O", 0.9807, 0.4242, 0.5312], ["Si", 0.6691, 0.5516, 0.4973], ["P", 0.7702, 0.1327, 0.4539], ["Si", 0.4055, 0.2598, 0.5372], ["O", 0.645, 0.4453, 0.4183], ["Si", 0.1309, 0.3926, 0.0001], ["O", 0.0723, 0.1626, 0.0858], ["P", 0.2453, 0.4502, 0.6006], ["P", 0.0854, 0.7958, 0.7623], ["P", 0.1599, 0.9801, 0.8968], ["O", 0.3219, 0.3621, 0.5516], ["N", 0.0448, 0.4751, 0.066], ["O", 0.9683, 0.0385, 0.641], ["O", 0.2896, 0.4894, 0.7096], ["P", 0.5417, 0.7198, 0.1036], ["O", 0.0147, 0.236, 0.6055], ["N", 0.72, 0.8531, 0.1937], ["O", 0.2201, 0.0243, 0.4155], ["P", 0.0232, 0.3579, 0.6268], ["O", 0.7313, 0.1486, 0.9079], ["N", 0.1879, 0.1835, 0.2728], ["O", 0.9639, 0.5911, 0.65], ["Si", 0.4157, 0.6462, 0.9206], ["O", 0.4297, 0.8475, 0.7651], ["P", 0.5691, 0.7575, 0.5283], ["N", 0.6666, 0.0273, 0.7348], ["O", 0.8771, 0.1048, 0.3898], ["P", 0.3293, 0.0347, 0.4794], ["N", 0.0165, 0.7041, 0.8146], ["O", 0.0266, 0.8408, 0.6569], ["O", 0.6577, 0.3196, 0.5927], ["Si", 0.3111, 0.4353, 0.8346], ["P", 0.5127, 0.9465, 0.0374], ["P", 0.8435, 0.8234, 0.2029], ["P", 0.5214, 0.7612, 0.7434], ["N", 0.5042, 0.7119, 0.6286], ["O", 0.418, 0.9961, 0.3947], ["O", 0.4772, 0.8112, 0.4508], ["Si", 0.9424, 0.9896, 0.3636], ["O", 0.4465, 0.2213, 0.6537], ["P", 0.8367, 0.2004, 0.882], ["Si", 0.9244, 0.5496, 0.533], ["O", 0.0649, 0.7603, 0.3209], ["O", 0.5146, 0.6743, 0.833], ["O", 0.8598, 0.7264, 0.2998], ["O", 0.9577, 0.3775, 0.7285], ["O", 0.5714, 0.0035, 0.942], ["O", 0.3289, 0.9815, 0.5838], ["O", 0.9032, 0.7849, 0.1081], ["O", 0.6093, 0.5124, 0.613], ["Si", 0.8542, 0.4214, 0.8064], ["P", 0.2814, 0.0062, 0.0968], ["O", 0.1848, 0.6097, 0.1701], ["O", 0.8467, 0.3238, 0.9007], ["O", 0.8109, 0.6856, 0.7469], ["N", 0.1142, 0.0989, 0.8834], ["O", 0.5334, 0.3815, 0.7413], ["Si", 0.616, 0.0852, 0.8422], ["O", 0.9091, 0.534, 0.8435], ["P", 0.9771, 0.6827, 0.3221], ["O", 0.5707, 0.9933, 0.1419], ["Si", 0.933, 0.9167, 0.6044], ["N", 0.634, 0.6731, 0.4605], ["O", 0.2671, 0.9561, 0.8388], ["O", 0.2026, 0.3294, 0.092], ["O", 0.9233, 0.148, 0.9581], ["O", 0.0582, 0.0285, 0.3199], ["O", 0.276, 0.1328, 0.0741], ["O", 0.9864, 0.5852, 0.2312], ["N", 0.238, 0.9799, 0.2132], ["Si", 0.3069, 0.825, 0.8136], ["O", 0.941, 0.9178, 0.4735], ["N", 0.2071, 0.7789, 0.7338], ["P", 0.0808, 0.5589, 0.1495], ["O", 0.0733, 0.8991, 0.8522], ["Si", 0.6291, 0.3237, 0.4628], ["O", 0.5027, 0.2912, 0.4556], ["O", 0.3873, 0.5226, 0.8914], ["O", 0.8215, 0.1846, 0.561], ["O", 0.9693, 0.6137, 0.4287], ["O", 0.4189, 0.8388, 0.2568], ["P", 0.0513, 0.172, 0.9637], ["P", 0.6389, 0.4107, 0.68], ["Si", 0.1906, 0.2092, 0.1426], ["P", 0.4637, 0.2681, 0.7748], ["O", 0.1971, 0.4431, 0.9013], ["P", 0.6631, 0.9622, 0.2278], ["O", 0.7218, 0.0623, 0.2517], ["N", 0.7381, 0.4245, 0.7508], ["O", 0.144, 0.3744, 0.6467], ["O", 0.4762, 0.6289, 0.0396], ["O", 0.3433, 0.1609, 0.479], ["O", 0.631, 0.8189, 0.7612], ["O", 0.2051, 0.5284, 0.5231], ["P", 0.4724, 0.8866, 0.3502], ["O", 0.8165, 0.8903, 0.6517], ["N", 0.5329, 0.8201, 0.0269], ["Si", 0.6872, 0.9099, 0.6766], ["N", 0.3893, 0.9695, 0.0464], ["O", 0.7984, 0.535, 0.5213]]}, "structure_after_r2scan": {"lattice_angstrom": [[12.089, 0.29, 0.426], [0.29, 12.213, -0.15], [0.426, -0.15, 12.244]], "sites_fractional": [["O", 0.9378, 0.8918, 0.2565], ["O", 0.015, 0.3091, 0.97], ["O", 0.6047, 0.9552, 0.2847], ["P", 0.1645, 0.0744, 0.3212], ["N", 0.5241, 0.1794, 0.8182], ["Si", 0.8988, 0.1324, 0.6438], ["P", 0.9166, 0.6436, 0.8078], ["O", 0.1816, 0.9647, 0.0354], ["O", 0.6757, 0.8435, 0.5506], ["O", 0.6306, 0.0713, 0.476], ["O", 0.7398, 0.2255, 0.3973], ["O", 0.8587, 0.1781, 0.7662], ["N", 0.3673, 0.3357, 0.8145], ["N", 0.3693, 0.7797, 0.9445], ["O", 0.965, 0.4252, 0.5513], ["Si", 0.6809, 0.5565, 0.4818], ["P", 0.7421, 0.1091, 0.4533], ["Si", 0.425, 0.2776, 0.5214], ["O", 0.689, 0.4441, 0.4035], ["Si", 0.0922, 0.4105, 0.0211], ["O", 0.0338, 0.1697, 0.1113], ["P", 0.2256, 0.4408, 0.5924], ["P", 0.099, 0.789, 0.7899], ["P", 0.1514, 0.9943, 0.9154], ["O", 0.3331, 0.3796, 0.5423], ["N", 0.0177, 0.5181, 0.0685], ["O", 0.9696, 0.0219, 0.6548], ["O", 0.2359, 0.478, 0.7113], ["P", 0.5461, 0.7104, 0.0482], ["O", 0.9825, 0.2249, 0.5922], ["N", 0.7544, 0.8178, 0.1948], ["O", 0.2222, 0.0528, 0.4337], ["P", 0.0152, 0.3401, 0.6249], ["O", 0.7077, 0.1437, 0.9096], ["N", 0.1523, 0.1991, 0.2953], ["O", 0.9449, 0.6056, 0.6782], ["Si", 0.4034, 0.6432, 0.9006], ["O", 0.4371, 0.8617, 0.7609], ["P", 0.5869, 0.7662, 0.5046], ["N", 0.6853, 0.0055, 0.7309], ["O", 0.829, 0.0356, 0.3817], ["P", 0.3453, 0.0539, 0.4675], ["N", 0.0269, 0.6984, 0.8391], ["O", 0.057, 0.8306, 0.6758], ["O", 0.6817, 0.3214, 0.5798], ["Si", 0.279, 0.4387, 0.8324], ["P", 0.4995, 0.9411, 0.0219], ["P", 0.8747, 0.7875, 0.2238], ["P", 0.5156, 0.7604, 0.7201], ["N", 0.5012, 0.7323, 0.5998], ["O", 0.4177, 0.0062, 0.3618], ["O", 0.5159, 0.852, 0.4378], ["Si", 0.9447, 0.957, 0.3744], ["O", 0.4665, 0.2444, 0.6366], ["P", 0.8122, 0.2005, 0.8853], ["Si", 0.9253, 0.5596, 0.5585], ["O", 0.0902, 0.7684, 0.3585], ["O", 0.4873, 0.659, 0.7914], ["O", 0.887, 0.7173, 0.3311], ["O", 0.9757, 0.3611, 0.7449], ["O", 0.5517, 0.993, 0.9208], ["O", 0.3604, 0.0018, 0.5707], ["O", 0.9411, 0.7165, 0.1332], ["O", 0.6122, 0.5128, 0.5987], ["Si", 0.8571, 0.4206, 0.8085], ["P", 0.2684, 0.023, 0.1148], ["O", 0.1513, 0.6833, 0.1005], ["O", 0.8104, 0.3266, 0.8983], ["O", 0.8083, 0.6997, 0.8312], ["N", 0.1006, 0.1138, 0.908], ["O", 0.5641, 0.38, 0.7487], ["Si", 0.6126, 0.0765, 0.8263], ["O", 0.9124, 0.5244, 0.8628], ["P", 0.0162, 0.6783, 0.3551], ["O", 0.6005, 0.9082, 0.09], ["Si", 0.9534, 0.8939, 0.6207], ["N", 0.6327, 0.6688, 0.428], ["O", 0.2669, 0.9778, 0.8509], ["O", 0.1536, 0.3443, 0.1173], ["O", 0.8955, 0.1535, 0.9669], ["O", 0.0475, 0.0337, 0.3615], ["O", 0.2481, 0.1481, 0.0918], ["O", 0.0419, 0.5907, 0.2609], ["N", 0.2264, 0.9922, 0.2325], ["Si", 0.3186, 0.8494, 0.8287], ["O", 0.9485, 0.8931, 0.4882], ["N", 0.2273, 0.7703, 0.7815], ["P", 0.0525, 0.6227, 0.1278], ["O", 0.0733, 0.907, 0.873], ["Si", 0.6572, 0.3269, 0.449], ["O", 0.5262, 0.3127, 0.4393], ["O", 0.3206, 0.5529, 0.8831], ["O", 0.8048, 0.1292, 0.5605], ["O", 0.9981, 0.6165, 0.4623], ["O", 0.4495, 0.8278, 0.2464], ["P", 0.0198, 0.1856, 0.9886], ["P", 0.6587, 0.4173, 0.6682], ["Si", 0.149, 0.2236, 0.1645], ["P", 0.4737, 0.2777, 0.763], ["O", 0.1725, 0.4183, 0.912], ["P", 0.6914, 0.9335, 0.1804], ["O", 0.7492, 0.032, 0.1525], ["N", 0.7649, 0.4439, 0.7223], ["O", 0.1428, 0.3358, 0.6096], ["O", 0.4871, 0.6096, 0.9996], ["O", 0.3667, 0.1792, 0.4608], ["O", 0.6322, 0.7921, 0.7492], ["O", 0.1789, 0.5224, 0.5231], ["P", 0.4942, 0.9009, 0.3262], ["O", 0.8401, 0.8477, 0.6688], ["N", 0.4709, 0.8077, 0.9902], ["Si", 0.7075, 0.8825, 0.6781], ["N", 0.3927, 0.997, 0.0738], ["O", 0.8033, 0.5696, 0.5233]]}, "run_times": ["r²SCAN and HSE06 on the channel's crystal in our DFT code (8 atoms): 26 s on 16 vCPUs (Intel Xeon).", "melt, quench and vibrations of the glass with PET-MAD, 6 runs (114 atoms): 2,068 to 2,422 s each on 4 vCPUs (AMD EPYC).", "r²SCAN relaxation of the glass in our DFT code, 4 runs (114 atoms): 486 to 1,021 s each on 16 vCPUs (AMD EPYC, Intel Xeon).", "levels of the glass in our DFT code, once with HSE06 and twice with dielectric-dependent PBE0, 4 runs (114 atoms): 433 to 533 s each on 16 vCPUs (Intel Xeon).", "r²SCAN relaxation of the glass in our DFT code, with no result, 2 runs: 834 to 1,367 s each on 16 vCPUs (AMD EPYC, Intel Xeon).", "melt and quench of the insulator on the channel with PET-MAD, 10 runs (226 atoms): 649 to 1,453 s each on 16 vCPUs (AMD EPYC, Intel Xeon).", "r²SCAN relaxation of the stack in our DFT code, 10 runs (226 atoms): 111 to 513 s each on 16 vCPUs (AMD EPYC, Intel Xeon)."]}